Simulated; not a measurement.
{"material": "amorphous Ti₆₂Mg₃₈ oxide", "nominal_atomic_percent": {"Mg": 14.5, "O": 61.83, "Ti": 23.66}, "how_its_cells_were_made": "The learned potential PET-MAD-S 1.6 cooled 6 melts of about 101 atoms (starting temperature 2800 to 3300 K) at 61 to 73 K/ps, with its pressure corrected to DFT's, to 45% of their starting temperature, and then to 300 K in a few ps. VASP, in r²SCAN+rVV10 without spin, then relaxed each glass's atoms and volume at 0 K. Springs kept the hot anions from pairing. So fast a quench leaves more disorder than a real glass has, and the composition may really crystallise or unmix.", "cell": "Number 4 of 6. One cell's values scatter about the glass's.", "atoms_in_the_cell": {"Mg": 15, "O": 63, "Ti": 24}, "structure": {"method": "A learned potential's quench, last relaxed in r²SCAN+rVV10 by our DFT code.", "cubic_cell_side_angstrom": 10.32, "positions_angstrom": {"Mg": [[1.74, 9.97, 6.22], [1.21, 7.02, 10.3], [3.63, 6.97, 8.11], [6.78, 6.96, 6.91], [5.65, 7.56, 2.16], [8.86, 6.72, 9.23], [6.56, 3.53, 4.94], [8.49, 7.87, 1.66], [6.71, 9.7, 4.49], [9.7, 2.81, 0.09], [3.16, 5.53, 3.02], [1.59, 2.89, 5.42], [0.85, 8.74, 3.34], [6.65, 4.69, 1.55], [7.33, 1.33, 7.74]], "O": [[7.42, 7.7, 10.32], [5.22, 9.0, 5.56], [4.32, 8.63, 3.18], [9.62, 6.39, 0.77], [1.83, 4.61, 4.29], [10.18, 8.65, 9.86], [2.87, 5.28, 9.42], [5.19, 1.06, 3.61], [9.73, 6.55, 5.81], [3.83, 0.71, 1.35], [4.99, 6.01, 7.05], [8.48, 2.9, 5.33], [4.65, 5.76, 1.65], [5.22, 3.08, 1.19], [1.73, 6.3, 1.84], [2.76, 7.93, 9.54], [0.24, 2.24, 3.95], [1.74, 7.38, 4.58], [6.01, 2.37, 8.92], [7.84, 5.5, 7.97], [0.36, 9.05, 7.26], [7.41, 5.29, 5.48], [4.97, 8.51, 0.62], [8.07, 0.88, 3.91], [4.1, 6.34, 4.62], [9.52, 9.72, 1.81], [8.46, 8.04, 7.7], [6.52, 0.56, 0.79], [7.07, 9.05, 2.6], [3.17, 8.55, 6.76], [8.01, 4.09, 0.11], [2.52, 9.76, 4.41], [1.88, 9.2, 1.53], [3.02, 3.43, 6.78], [7.63, 10.16, 9.0], [0.35, 4.28, 6.54], [7.11, 3.51, 3.08], [0.75, 1.43, 6.51], [2.97, 3.74, 1.89], [5.51, 3.57, 6.62], [7.7, 8.0, 5.16], [0.07, 3.86, 1.8], [0.36, 5.97, 8.75], [0.92, 3.17, 9.05], [7.19, 6.35, 2.63], [3.48, 2.41, 9.21], [2.07, 0.13, 9.56], [2.41, 5.86, 6.79], [4.67, 3.92, 4.21], [2.82, 1.92, 3.62], [8.31, 3.07, 7.84], [5.62, 8.28, 8.11], [9.68, 7.32, 3.21], [4.69, 10.29, 9.23], [10.07, 0.9, 9.37], [9.36, 4.9, 3.73], [10.18, 9.68, 4.82], [1.06, 1.53, 1.26], [5.63, 0.92, 6.8], [8.73, 1.98, 1.64], [8.56, 0.23, 6.63], [3.16, 0.83, 7.21], [5.55, 4.93, 9.7]], "Ti": [[4.64, 9.68, 7.22], [1.84, 1.58, 8.53], [7.05, 4.1, 8.96], [5.15, 1.46, 0.1], [8.86, 3.06, 3.2], [8.79, 4.34, 6.58], [0.55, 10.17, 0.56], [7.93, 0.35, 2.15], [0.07, 5.75, 2.23], [1.47, 4.74, 8.22], [4.15, 4.9, 6.0], [9.39, 9.64, 8.5], [4.48, 2.3, 7.53], [3.36, 9.28, 0.18], [4.06, 4.62, 0.37], [8.2, 6.39, 4.15], [6.35, 8.99, 9.71], [3.72, 0.07, 3.13], [1.45, 2.72, 2.48], [9.56, 1.05, 5.36], [3.63, 8.1, 4.9], [1.16, 5.88, 5.42], [9.37, 8.35, 6.09], [4.42, 2.71, 2.94]]}}, "density": {"method": "The volume that VASP's r²SCAN+rVV10 gave after the learned potential's quench.", "known_error": "It was 4% from the measured density (root mean square) in 45 oxide glasses and dense films.", "g_per_cm3": 3.81}, "thermal_conductivity": {"method": "Calculated by the harmonic theory of Allen and Feldman, in r²SCAN+rVV10 without spin, by our plane-wave PAW DFT code. That relaxed the cell's atoms again at its volume, to 0.003 eV/Å, and found its force constants by perturbation theory, at 500 eV and Γ. They were interpolated to 4×4×4 wavevectors, with the long-ranged forces of the Born charges. A mode's diffusivity sums its couplings to the others by the heat flux, and we gave that sum's delta function a Gaussian's standard deviation of 1.2 meV, which is four spacings of the lower half of the modes. The modes have Bose–Einstein statistics, and the structure is frozen at every temperature. Anharmonicity, the long free paths of sound waves, any electrons' heat and a film's interfaces are left out.", "known_error": "It usually reads low, and it failed its check on films. For about 55 bulk oxide glasses at room temperature, it gave a median 0.8 of the measured value, and 0.65 to 1.1 for eight in ten. About a quarter of those were measured as diffusivities, which we multiplied by our own heat capacities. For 19 oxide and nitride films the median was 0.8 too, but that range was 0.5 to 1.6, and it predicted the changes between one laboratory's films no better than assuming none. In–Zn and In–Ga–Zn oxides read 0.45 to 0.75, and no oxide of Hf or Zr could be checked. Other temperatures are nearly unchecked, and the cold values can be much lower still, as Si₃N₄'s was at 100 K.", "at_300_k_w_per_m_k": 1.39, "along_x_y_and_z_at_300_k_w_per_m_k": [1.4, 1.39, 1.36], "by_temperature_w_per_m_k": {"100 K": 0.601, "150 K": 0.905, "200 K": 1.12, "250 K": 1.28, "300 K": 1.39, "400 K": 1.52, "500 K": 1.6, "600 K": 1.64}}, "dielectric_response": {"method": "Perturbation theory in r²SCAN+rVV10 by our DFT code, on a shifted 2×2×2 mesh, with the ions' part from the harmonic modes at Γ. One soft mode can dominate that part in a cell.", "known_error": "These weren't themselves checked against measurements. In 356 oxide cells both constants were a median 2% above those of a method in VASP, whose static constant erred by about 25% against measured oxides. That one was 1.6 to 1.8 times too high for five of nine films with much La or Zr, and only 0.4 to 0.6 of the four highest measured constants, those of Nb₂O₅, SrTa₂O₆, LaLuO₃ and a bismuth borate.", "electronic_dielectric_constant": 4.67, "static_dielectric_constant": 23.5, "mean_born_charges_e": {"Mg": 2.33, "O": -2.37, "Ti": 4.76}}, "run_times": ["r²SCAN+rVV10 relaxation, perturbation theory with a field and Allen–Feldman sums in our DFT code (102 atoms): 484 s on 16 vCPUs (AMD EPYC)."]}